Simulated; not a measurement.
{"formula": "Sc6Cu5In", "space_group": "Cmmm", "property": "electric field gradients and quadrupole couplings", "method": {"name": "r²SCAN", "program": "our DFT code", "known_error": "In our tests on 74 crystals, 83 quadrupole couplings of various elements lay typically 10% from the measured ones, and within 25% four times in five, though small ones can be far off."}, "notes": ["The gradients are for atoms at rest. Vzz is the tensor's principal value of largest size. A coupling is the size of eQVzz/h, for the isotope's tabulated quadrupole moment Q (Stone, IAEA, INDC(NDS)-0833, 2021). A site's number counts its element's sites in the structure's order.", "Spin–orbit coupling is left out, which can move the gradients at and beside In. In our tests it moved some heavy elements' by next to nothing, and Bi's in Bi₂Se₃ by over half."], "caution": "Some of these results are doubtful; see the notes after them.", "structure": {"cell": {"a": 4.625, "b": 13.939, "c": 6.672}, "sites": [["Sc", "4k", 0, 0, 0.2316], ["Sc", "8n", 0, 0.3269, 0.2424], ["Cu", "2b", 0.5, 0, 0], ["Cu", "4i", 0, 0.1653, 0], ["Cu", "4j", 0, 0.1593, 0.5], ["In", "2c", 0.5, 0, 0.5]], "relaxed_in": "r²SCAN", "starting_structure": "a calculated one from the Alexandria database"}, "values": {"sites": {"Sc1": {"Vzz_1e21_V_per_m2": 0.18, "asymmetry": 0.71, "isotope": "45Sc", "quadrupole_coupling_size_MHz": 0.966, "highest_NQR_line_MHz": 0.196}, "Sc2": {"Vzz_1e21_V_per_m2": -0.52, "asymmetry": 0.99, "isotope": "45Sc", "quadrupole_coupling_size_MHz": 2.76, "highest_NQR_line_MHz": 0.529}, "Cu1": {"Vzz_1e21_V_per_m2": -1.09, "asymmetry": 0.42, "Vzz_axis": "along b", "isotope": "63Cu", "quadrupole_coupling_size_MHz": 5.8, "highest_NQR_line_MHz": 2.98}, "Cu2": {"Vzz_1e21_V_per_m2": -0.58, "asymmetry": 0.43, "Vzz_axis": "along a", "isotope": "63Cu", "quadrupole_coupling_size_MHz": 3.07, "highest_NQR_line_MHz": 1.58}, "Cu3": {"Vzz_1e21_V_per_m2": -1.0, "asymmetry": 0.11, "Vzz_axis": "along c", "isotope": "63Cu", "quadrupole_coupling_size_MHz": 5.33, "highest_NQR_line_MHz": 2.67}, "In": {"Vzz_1e21_V_per_m2": -2.16, "asymmetry": 0.41, "isotope": "115In", "quadrupole_coupling_size_MHz": 40.3, "highest_NQR_line_MHz": 6.62}}}, "ground_state": {"method": "r²SCAN", "program": "our DFT code", "energy_above_hull_meV_per_atom": 31, "magnetic_order": "none"}, "repeats": [{"of": "a calculation of field gradients", "report": ["Electric field gradients at Cu, by VASP in r²SCAN, for the crystal at rest. Vzz is the tensor's principal value of largest size, in 10²¹ V/m², and η its asymmetry. C_Q is the size of eQVzz/h, for ⁶³Cu, which has spin 3/2 and Q = −220 mb. Every atom is held where it was in our DFT code's calculation of the field gradients.", "Cu1: Vzz = −1.04 along b and η = 0.35, so ⁶³Cu has C_Q = 5.51 MHz and its NQR line at 2.81 MHz. A coarser mesh of k-points changes it by 5%.", "Cu2: Vzz = −0.55 along a and η = 0.51, so ⁶³Cu has C_Q = 2.93 MHz and its NQR line at 1.53 MHz.", "Cu3: Vzz = −0.98 along c and η = 0.13, so ⁶³Cu has C_Q = 5.23 MHz and its NQR line at 2.62 MHz. A coarser mesh of k-points changes it by 7%.", "Of these sites Cu1 counts, since its gradient is the largest.", "Vzz at other sites: Sc1 +0.21, Sc2 +0.55 (with η = 0.97, so of unsure sign), In −2.27.", "Spin–orbit coupling is left out, which can move the gradients at and beside In.", "In our tests in r²SCAN, gradients of over 10²¹ V/m² differed between the two codes by 2.5% in the median, and by 14% or more at one site in ten.", "The number of sites follows from the structure, which the repeat holds, so it isn't checked."]}], "notes_on_the_results": {"notes": ["At Cu1, a coarser mesh of k-points changes the gradient by 5%.", "At Cu3, a coarser mesh of k-points changes the gradient by 7%.", "By Löwdin's projections, Cu1's d orbitals hold 9.69 electrons, and dxy + dx²−y² − (dxz + dyz)/2 − dz² is 0.00, with z along the axis of Vzz; Cu2's d orbitals hold 9.67 electrons, and dxy + dx²−y² − (dxz + dyz)/2 − dz² is −0.01, with z along the axis of Vzz; Cu3's d orbitals hold 9.70 electrons, and dxy + dx²−y² − (dxz + dyz)/2 − dz² is 0.00, with z along the axis of Vzz. These counts move charge from anions to cations, so they compare only between sites with like neighbours, and to about 0.03 electron. A positive imbalance makes Vzz more positive, but uneven p orbitals, which aren't counted, often outweigh it.", "At Sc1, Sc2 and In, a coarser mesh of k-points may change the gradient by up to a quarter, or by 0.04 × 10²¹ V/m² where it is small.", "Where the asymmetry is near 1, Vzz's sign and axis say little."]}, "run_times": {"this_property": ["Our DFT code, r²SCAN single point with electric field gradients, 2 runs (12 atoms): 14 s (432 k-points) and 15 s (900 k-points) on 16 vCPUs.", "Our DFT code, r²SCAN single point (12 atoms, 432 k-points): 20 s on 16 vCPUs (AMD EPYC).", "Together these used 13 vCPU-minutes."]}}